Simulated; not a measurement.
{"formula": "MgCd2Te3", "space_group": "Cc", "property": "point defect", "of": {"defect": "Ni on Mg's site"}, "method": {"name": "HSE06 supercell at one k-point, with the atoms held where r²SCAN+rVV10 left them after a search in PBEsol, and corrected for its size", "program": "VASP 6.6.1, with our DFT code for the band gap and the permittivities, and pydefect 0.10.1 for the correction", "known_error": "Twelve levels of V to Ni in five semiconductors, none an oxide or halide, lay 0.2 eV too near the valence band on average and up to 0.75."}, "notes": ["Charges from +2 to −2 were calculated, in a supercell of 48 atoms whose images lie 12.1 Å apart. There, at one mean-value k-point, away from Γ, VASP relaxed 22 defect structures with PBEsol, and then, with r²SCAN+rVV10, the best at each charge that the defect held. A relaxation stops, often at its first step in the second functional, once it is predicted to gain under 4 meV more in the first or 8 meV in the second, and that gain is counted. One that runs out of steps may have up to 50 meV left. The size correction (after Kumagai and Oba) uses a static permittivity of 9.1 to 9.2 by axis.", "Where Ni has a partly filled d or f shell, its levels are less sure, since its structures and spins come from semilocal functionals, and a hybrid too can misplace such a shell.", "An electron that might trap itself beside it wasn't sought. Only the nearest neighbours are listed, so longer bonds may be left out.", "The remaining notes are on the crystal's structure and ground state.", "The gap in r²SCAN+rVV10 is typically 20 to 30% too narrow, by our tests.", "With spin–orbit coupling a gap in r²SCAN+rVV10 is usually too narrow, so it needn't be nearer the real one than the gap without."], "values": {"host_band_gap_eV": 2.15, "stable_charges": [0, -1], "transition_levels": [{"charges": "0/-1", "above_valence_band_eV": 1.36, "below_conduction_band_eV": 0.79}]}, "structure": {"cell": {"a": 7.946, "b": 13.766, "c": 7.953, "beta": 109.47}, "sites": [["Mg", "4a", 0, 0.0829, 0], ["Cd", "4a", 0.0007, 0.2493, 0.5018], ["Cd", "4a", 0.0013, 0.4166, 0.0012], ["Te", "4a", 0.3715, 0.0836, 0.1244], ["Te", "4a", 0.3776, 0.2522, 0.6251], ["Te", "4a", 0.3784, 0.4189, 0.1291]], "relaxed_in": "r²SCAN+rVV10", "starting_structure": "a calculated one from the Alexandria database"}, "ground_state": {"method": "r²SCAN+rVV10", "program": "our DFT code", "energy_above_hull_meV_per_atom": 2, "magnetic_order": "none"}, "notes_on_the_results": {"notes": ["VASP then ran HSE06 on five of the defect's structures and on the perfect cell, with the atoms held. Those are the states that were stable in r²SCAN or might become so, with any other spin that lay lowest in PBEsol but that neither of the two could hold, and the hybrid hasn't tested any other charge. The valence-band top is the perfect cell's highest level, moved by r²SCAN's step from its k-point to the true top, and the gap of 2.1 eV is HSE06's by our DFT code. These values leave out spin–orbit coupling, which narrows the ground state's gap by 0.26 eV.", "As the Fermi level rises through the gap, the defect's charge goes from 0 to −1. (0/−1) lies 1.36 eV above the valence-band top and 0.79 eV below the conduction-band bottom. No positive state was found to be stable in the gap (though the crossing (+1/0) lies only 0.14 eV inside the valence band).", "Counting from the valence-band top, the study from r²SCAN+rVV10's energies, in the same gap, has (+1/0) at 0.18 eV; (0/−1) at 1.46 eV.", "At a charge of 0, with two unpaired electrons and 85% of the atoms' spin on one Ni, it has 4 Te at 2.56 to 2.60 Å, where Mg had 4 Te at 2.78 Å. At a charge of −1, with one unpaired electron and 97% of the atoms' spin on one Ni, it has 4 Te at 2.54 to 2.58 Å, where Mg had 4 Te at 2.78 Å.", "In HSE06 some of the charge is in a band at a charge of +2, so that state is left out."]}, "run_times": {"this_property": ["Our DFT code, r²SCAN single point, 2 runs (12 atoms): 16 s (3×3×3 k-mesh) and 43 s (96 k-points) on 4 vCPUs (Intel Xeon 6975P-C).", "Our DFT code, r²SCAN single point with band energies, 3 runs (12 atoms): from 18 s (3×3×3 k-mesh, bands at 5 k-points) to 40 s (3×3×3 k-mesh, bands at 80 k-points) on 4 vCPUs, summing to 88 s.", "Our DFT code, HSE06 single point (12 atoms, 3×3×3 k-mesh): 2.4 min on 16 vCPUs (AMD EPYC).", "Our DFT code, r²SCAN DFPT Γ-point phonons, permittivity and Born charges with their ground state (12 atoms, 36 k-points, 180-point k-mesh for the density and further k-points of its own for the field's response): 11 s on one H100 GPU.", "pydefect, finite-size charge corrections, 26 runs: 2 to 3 s each on 4 vCPUs (AMD EPYC), summing to 62 s.", "Its runs, timed or not, include those on the perfect crystal, and the semilocal search for the defect's structures."]}}